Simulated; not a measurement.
{"formula": "BaAu2ZnAl", "space_group": "I-4m2", "property": "Mössbauer parameters", "of": {"nucleus": "197Au"}, "method": {"name": "r²SCAN", "program": "dft", "known_error": "Those of linear gold(I) were 11 to 38% too small, and those of square-planar gold(III) up to 1.9 mm/s off, most of all where the measured one is near zero."}, "notes": ["Spin–orbit coupling is left out, which can move the gradients at and beside Au. In our tests it moved some heavy elements' by next to nothing, and Bi's in Bi₂Se₃ by over half.", "The line was fitted to shifts from −1.47 to +2.45 mm/s, so one outside that range may be further off."], "structure": {"cell": {"a": 4.479, "c": 11.494}, "sites": [["Ba", "2a", 0, 0, 0], ["Au", "4e", 0, 0, 0.3674], ["Zn", "2c", 0, 0.5, 0.25], ["Al", "2d", 0, 0.5, 0.75]], "relaxed_in": "r²SCAN", "starting_structure": "a calculated one from the Alexandria database"}, "values": {"sites": {"Au": {"isomer_shift_mm_per_s": null, "quadrupole_splitting_mm_per_s": 1.1, "Vzz_1e21_V_per_m2": 9.76, "asymmetry": 0.63, "Vzz_axis": "at right angles to c"}}}, "ground_state": {"method": "r²SCAN", "program": "dft", "energy_above_hull_meV_per_atom": 28, "magnetic_order": "none"}, "notes_on_the_results": {"notes": ["The parameters are for atoms at rest. Velocities are for the γ ray of 77.3 keV. The splitting has the sign of eQVzz, for the ground level's tabulated quadrupole moment Q of +547 mb (Stone, IAEA, INDC(NDS)-0833, 2021).", "At Au the isomer shift comes out as +5.49 mm/s.", "By Löwdin's projections in the DFT code, Au's d orbitals hold 9.67 electrons, and dxy + dx²−y² − (dxz + dyz)/2 − dz² is −0.02, with z along the axis of Vzz. These counts move charge from anions to cations, so they compare only between sites with like neighbours, and to about 0.03 electron. A positive imbalance makes Vzz more positive, but uneven p orbitals, which aren't counted, often outweigh it.", "The isomer shift is against a source in Pt, from the density at the nucleus by a straight line that is fitted to the measured shifts of 12 sites. It misses those by nearly a fifth of their range, so the shift isn't given as a value."]}, "run_times": {"this_property": ["r²SCAN single point with electric field gradients (5 atoms, 3,888 k-points): 66 s on 4 vCPUs (Intel Xeon).", "r²SCAN single point with electric field gradients on a coarser k-mesh as a check (5 atoms, 1,600 k-points): 59 s on 4 vCPUs (Intel Xeon).", "r²SCAN single point (5 atoms, 864 k-points): 23 s on 4 vCPUs (AMD EPYC).", "Together these used 9.9 vCPU-minutes."]}}